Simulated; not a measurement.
{"formula": "Ag2CuPt2O6", "space_group": "C2/m", "property": "magnetic ordering temperature, exchange couplings and magnons", "method": {"name": "r²SCAN+U (U = 3 eV on Cu) fit to collinear orders' energies, with a classical Monte Carlo", "program": "The DFT code and UppASD 6.0.2", "known_error": "Our tests had too few crystals with such spins to give its error."}, "notes": ["These values belong to the calculated collinear order, which may well not be the real one, and another order would have others.", "The couplings are from the energies of collinear orders, with the relaxed crystal held. 10 runs were made, in cells of up to 22 atoms. The k-meshes have 30 to 45 points.", "They are fitted to E = −Σ J e·e over pairs of unit vectors, so a positive J favours parallel spins. There are 5 couplings, out to 7.8 Å, which take in those of longer bonds. They have as many terms as there are energies, so nothing tests the fit.", "Without a U, this fit gave KCuF₃ five times its measured temperature, so with spins on Cu its temperatures may be far too high.", "The model leaves out anisotropy, which can hold a collinear order against a small gain.", "The Curie–Weiss temperature is much rougher than an ordering temperature, and can have the wrong sign where couplings compete.", "A coupling's neighbours are the number of such pairs that an atom of its first site has, on average.", "With the same couplings, quantum spins S would have mean-field and Curie–Weiss temperatures (S + 1)/S times as large as these classical ones.", "With a U the couplings and magnons may still be too strong. Classical spins order too low, which can hide that in the temperature.", "The values leave out spin–orbit coupling.", "The remaining notes are on the crystal's structure and ground state.", "In our tests on ten oxides and oxychlorides of divalent Cu, the gap in r²SCAN with a U missed measured ones by 0.4 eV on average, and was from 1.0 too narrow to 0.4 too wide.", "r²SCAN+U can choose the wrong magnetic order, or give one to a crystal that really has none.", "Where Cu is beyond divalent, the gap and the moments can be false: r²SCAN with a U gave both to LaCuO₃, whose films are paramagnetic metals (Wang et al., arXiv:2504.07369, 2025)."], "caution": "Some of these results are doubtful; see the notes after them.", "structure": {"cell": {"a": 5.282, "b": 9.397, "c": 7.062, "beta": 118.5}, "sites": [["Ag", "4g", 0, 0.3217, 0], ["Cu", "2c", 0, 0, 0.5], ["Pt", "4h", 0, 0.3361, 0.5], ["O", "4i", 0.2324, 0, 0.3466], ["O", "8j", 0.275, 0.1743, 0.6639]], "relaxed_in": "r²SCAN+U (U = 3 eV on Cu)", "starting_structure": "a calculated one from the Alexandria database"}, "values": {"neel_temperature_K": null, "mean_field_temperature_K": null, "curie_weiss_temperature_K": -4.2, "model_keeps_the_order": false, "magnon_bandwidth_meV": null, "mean_spins_with_what_they_induce_μB": {"Cu": 1.0}, "chief_couplings": [{"pair": "Cu–Cu", "distance_Å": 5.28, "neighbours": 2, "spins": "opposed", "J_meV": -0.43}, {"pair": "Cu–Cu", "distance_Å": 5.39, "neighbours": 4, "spins": "half opposed", "J_meV": 0.01}, {"pair": "Cu–Cu", "distance_Å": 6.49, "neighbours": 2, "spins": "opposed", "J_meV": -0.08}, {"pair": "Cu–Cu", "distance_Å": 7.06, "neighbours": 2, "spins": "parallel", "J_meV": -0.02}, {"pair": "Cu–Cu", "distance_Å": 7.82, "neighbours": 4, "spins": "half opposed", "J_meV": -0.01}]}, "ground_state": {"method": "r²SCAN+U", "program": "dft", "energy_above_hull_meV_per_atom": 12, "magnetic_order": "antiferromagnetic"}, "notes_on_the_results": {"notes": ["All of one atom's couplings add up to: Cu +0.98 meV. In such a sum each counts as positive where it favours this order. In the model, parallel spins lie 1.0 meV per spin above this order, with the structure held.", "Cooled in UppASD, the model ends in a spiral or canted state, under 0.01 meV per spin below this order. That gain is 1.0% of the cooled state's energy. In that state the Cu–Cu pairs at 5.39 Å that are opposed in this order have a mean cosine of +0.03, and the Cu–Cu pairs at 7.82 Å that are parallel in this order have a mean cosine of −0.46.", "In a classical Monte Carlo (UppASD) the cooled state orders at 1.3 K, against 3.8 K in mean field. Since that state isn't the collinear order that was calculated, neither of its temperatures is given as a value.", "The remaining notes are on the crystal's structure and ground state.", "The crystal's relaxation moved far from the starting structure."]}, "run_times": {"this_property": ["r²SCAN+U single point, 6 runs (22 atoms, spin-polarised): from 13 s (40 k-points) to 18 s (45 k-points) on 16 vCPUs (AMD EPYC), summing to 91 s.", "r²SCAN+U single point, 4 runs (22 atoms, 30 k-points, spin-polarised): 26 to 33 s each on 4 vCPUs (AMD EPYC), summing to 2.0 min.", "UppASD, classical Heisenberg Monte Carlo temperature scan with the model's ground state (2 spins and 14 couplings per cell, supercells of some thousands of spins): 45 s on 16 vCPUs (AMD EPYC).", "Together these used 44 vCPU-minutes."]}}